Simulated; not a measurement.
{"formula": "Ti3WN4", "space_group": "Pm-3m", "property": "dilute substitutional solute", "of": {"solute": "Nb"}, "method": {"name": "r²SCAN supercell, relaxed in a fixed cell and corrected for its strain", "program": "dft", "known_error": "In pure non-magnetic metals, plain r²SCAN missed 22 measured heats of solution by 0.13 eV on average and up to 0.5, 32 changes of volume by 0.6 Å³ and up to 3.8, with transition metals' the worst, and 18 bindings with a vacancy by 0.07 eV and up to 0.2, and all three heats at saturation were 0.3 to 0.7 eV too high; no compound was checked."}, "notes": ["One atom of Nb took the place of one of W or Ti or N in a supercell of 72 atoms that repeats every 9.5 Å, and the atoms were relaxed in the fixed cell. Each of four unlike sites was calculated.", "No site between the atoms was calculated. Each relaxation kept its starting symmetry, so a lower form with less would have been missed. Zero-point motion and the entropy of vibrations are left out.", "An element's sites are numbered in the order in which the structure lists them.", "The values leave out spin–orbit coupling."], "structure": {"cell": {"a": 4.253}, "sites": [["Ti", "3c", 0, 0.5, 0.5], ["W", "1a", 0, 0, 0], ["N", "1b", 0.5, 0.5, 0.5], ["N", "3d", 0.5, 0, 0]], "relaxed_in": "r²SCAN", "starting_structure": "an ordered model of a disordered alloy, made by putting other elements into a structure from the Materials Project or the Crystallography Open Database and relaxing it with the learned potential PET-OMat"}, "values": {"replaces": "W", "heat_of_solution_from_its_element_eV": -2.44, "chemical_potential_of_the_replaced_atom_for_that_heat_from_its_element_eV": 0.0, "heat_of_solution_at_saturation_eV": -0.72, "change_of_volume_Å3_per_solute_atom": 1.7}, "ground_state": {"method": "r²SCAN", "program": "dft", "energy_above_hull_meV_per_atom": 138, "magnetic_order": "none"}, "notes_on_the_results": {"notes": ["Its heat of solution on W is −2.44 eV, counted from bcc Nb (space group Im-3m), so dissolving it gives off heat. By these energies the host can't form from its gas at 1000 K and 1 bar, so that is in the growth that needs the least of it, with a chemical potential, counted from the element at 0 K, of 0.00 eV for W, in equilibrium with elemental W and solid TiN from the Materials Project. It would be −1.29 eV on Ti, 10.76 eV on N2 and 11.40 eV on N1. At saturation the heat on W is −0.72 eV, with chemical potentials, counted from the elements at 0 K, of −1.72 eV for Nb and 0.00 eV for W, in equilibrium with elemental W, solid TiN from the Materials Project and solid TiNb₉N₁₂ from our own calculations. That heat depends on how stable solid TiNb₉N₁₂ really is, for which only a predicted structure was used. With little or no cost even then, it may dissolve far beyond the dilute limit, or form a compound that isn't listed. The host lies 138 meV per atom above its competing phases, which set the chemical potentials. Its own atoms' are on average that much higher, and one element's may be several times that, which would shift the heats.", "Relaxing moves the nearest atoms: 6 N by 0.02 Å outwards on average. By the cell's stress and the host's bulk modulus, each atom of Nb would swell the crystal by 1.7 Å³, or 18% of a mean atom's volume. The Nb has next to no moment.", "With the Nb on Ti, a check fails. The crystal itself has a lower form, into which the defect lets it relax. With the atom put back, the supercell of 72 atoms relaxes to 4 meV per atom under the crystal, or 0.30 eV in all. There W has moved furthest, by 0.18 Å, and to within 0.1 Å the space group is P-1. In a metal, so small a gain may come from the sampling of k-points. With the Nb on N2, a check fails. The crystal itself has a lower form, into which the defect lets it relax. With the atom put back, the supercell of 72 atoms relaxes to 4 meV per atom under the crystal, or 0.26 eV in all. There W has moved furthest, by 0.17 Å, and to within 0.1 Å the space group is P-1. In a metal, so small a gain may come from the sampling of k-points. That bears on no value, but does on any figure above for that site or pair."]}, "run_times": {"this_property": ["Choice of a supercell: 2 s on 16 vCPUs (AMD EPYC).", "r²SCAN single point, 15 runs: from 19 s (8 atoms, 1,944 k-points) to 4.7 min (72 atoms, 6×6×6 k-mesh) on 16 vCPUs (AMD EPYC), summing to 23 min.", "r²SCAN relaxation in a fixed cell, 8 runs (72 atoms, 3×3×3 k-mesh): from 26 s (7 steps) to 2.0 min (13 steps) on 16 vCPUs, summing to 8.9 min.", "Together these used 8.6 vCPU-hours.", "Its runs, timed or not, include those on the perfect crystal, but not any shared ones behind its elements' energies and its competing phases."]}}